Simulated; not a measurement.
{"formula": "Y2OSeF2", "space_group": "P6_3/m", "property": "refractive index and optical absorption", "method": {"name": "r²SCAN by independent particles, moved to HSE06's gap, without excitons, local fields, phonons or spin–orbit coupling", "program": "dft", "known_error": "In our tests on 54 crystals with direct gaps over 1.2 eV, it missed the refractive index measured below the gap by 3% on average, while Abbe numbers were about a quarter too high, and absorption near the edge was often only half the measured."}, "notes": ["The onsets share the error of HSE06's gap. In our tests on 150 semiconductors to which it gave 1 to 4 eV, HSE06 missed the measured gap by 0.3 eV on average, and was up to about 1 eV too narrow in ionic ones.", "The remaining notes are on the crystal's structure and ground state.", "The gap in r²SCAN is typically 20 to 30% too narrow, by our tests."], "caution": "Some of these results are doubtful; see the notes after them.", "structure": {"cell": {"a": 13.343, "c": 3.725}, "sites": [["Y", "6h", 0.055, 0.289, 0.25], ["Y", "6h", 0.1166, 0.6026, 0.25], ["O", "6h", 0.4268, 0.0145, 0.25], ["Se", "6h", 0.4874, 0.2811, 0.25], ["F", "6h", 0.0664, 0.752, 0.25], ["F", "6h", 0.2078, 0.1064, 0.25]], "relaxed_in": "r²SCAN", "starting_structure": "a guess, made by putting other elements into another crystal's structure, and relaxing or resizing it with learned potentials"}, "values": {"refractive_index_at_long_wavelengths": 2.11, "electronic_permittivity": 4.46, "refractive_index_at_589_nm": 2.18, "refractive_index_at_589_nm_by_polarisation": {"across c": 2.14, "along c": 2.26}, "birefringence_at_long_wavelengths": 0.102, "birefringence_at_589_nm": 0.124, "abbe_number": 22, "onset_of_direct_absorption_at_1_per_μm_eV": 4.16, "onset_above_band_gap_eV": 0.3, "onset_of_direct_absorption_at_10_per_μm_eV": 4.31, "direct_absorption_at_589_nm_per_μm": 0, "efficiency_of_an_ideal_solar_cell_0.5_μm_thick_by_direct_absorption_percent": 0.0}, "ground_state": {"method": "r²SCAN", "program": "dft", "energy_above_hull_meV_per_atom": 0, "magnetic_order": "none"}, "notes_on_the_results": {"notes": ["Every transition is moved up by 0.52 eV, which makes the least direct gap 3.88 eV, as in HSE06. The band gap in HSE06 is 3.86 eV, and without phonons nothing is absorbed between the two.", "The transition across r²SCAN's least direct gap, at Γ, is forbidden or nearly so: its Kane energy 2|p|²/m is under 0.01 eV. The first transition at that point whose mean Kane energy is 1 eV or more lies 0.35 eV higher.", "Some polarisation reaches 1 per μm at 4.12 eV, and at 4.22 eV all of them do, a spread of 0.10 eV. By axis, it is first reached at 4.22 eV across c and 4.12 eV along c.", "Up to 11 eV, the mean ε₂, smoothed by 0.1 eV, has peaks of 7.8 at 5.9 eV and 5.8 at 7.5 eV.", "Spin–orbit coupling, which is left out, narrows the band gap by 0.08 eV, and may move the onsets by as much."]}, "run_times": {"this_property": ["HSE06 single point with band energies (36 atoms, 20 k-points, bands at 7 k-points): 70 s on 16 vCPUs (AMD EPYC).", "r²SCAN single point with independent-particle optics (36 atoms, 72 k-points, 352 bands, k·p interpolation between the k-points): 1.8 min on 16 vCPUs (AMD EPYC).", "r²SCAN single point with independent-particle optics (36 atoms, 72 k-points, 1 k-point for the optics, 119 empty bands): 31 s on 16 vCPUs (AMD EPYC).", "Together these used 56 vCPU-minutes."]}}